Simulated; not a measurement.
{"formula": "Gd2W4O15", "space_group": "P-1", "property": "band gap and magnetic moments under pressure", "method": {"name": "r²SCAN, from cells of slightly less and more volume with the shape and atoms relaxed, at 0 K", "program": "dft", "known_error": "In our tests of r²SCAN on nine mostly stiff crystals without moments, the gap's dE/d ln V was on average 1.0 eV from the measured one and its dE/dP 7 meV per GPa, though a soft crystal's error per GPa can be many times that, and those tests say nothing of a magnet's slopes."}, "notes": ["The slopes leave out spin–orbit coupling, which can change them.", "The remaining notes are on the crystal's structure and ground state.", "In a wide-gap oxide of Ti, V, Nb, Ta, Mo or W, the gap in r²SCAN is typically 0 to 15% below the measured edge of absorption, by our tests.", "r²SCAN can choose the wrong magnetic order, or give one to a crystal that really has none."], "caution": "Some of these results are doubtful; see the notes after them.", "values": {"gap_slope_with_pressure_meV_per_GPa": null, "gap_slope_with_log_volume_eV": null, "least_direct_gap_slope_with_log_volume_eV": null, "log_moment_slope_with_log_volume": 0.01, "hydrostatic_bulk_modulus_GPa": 59.2}, "structure": {"cell": {"a": 7.188, "b": 7.486, "c": 11.753, "alpha": 89.46, "beta": 83.36, "gamma": 83.78}, "sites": [["Gd", "2i", 0.1732, 0.0963, 0.2213], ["Gd", "2i", 0.2582, 0.5868, 0.78], ["W", "2i", 0.0666, 0.7662, 0.4811], ["W", "2i", 0.2206, 0.5816, 0.1274], ["W", "2i", 0.2715, 0.0813, 0.872], ["W", "2i", 0.4101, 0.3328, 0.4586], ["O", "2i", 0.0729, 0.4106, 0.181], ["O", "2i", 0.0882, 0.7338, 0.6296], ["O", "2i", 0.1164, 0.9684, 0.4054], ["O", "2i", 0.155, 0.9031, 0.8167], ["O", "2i", 0.1473, 0.7973, 0.1876], ["O", "2i", 0.1744, 0.2711, 0.5424], ["O", "2i", 0.1983, 0.1131, 0.0195], ["O", "2i", 0.1987, 0.578, 0.4135], ["O", "2i", 0.213, 0.6013, 0.9787], ["O", "2i", 0.2279, 0.2897, 0.8011], ["O", "2i", 0.3737, 0.2452, 0.324], ["O", "2i", 0.4202, 0.5021, 0.5998], ["O", "2i", 0.453, 0.5098, 0.1538], ["O", "2i", 0.4251, 0.827, 0.496], ["O", "2i", 0.4851, -0.0125, 0.1493]], "relaxed_in": "r²SCAN", "starting_structure": "a calculated one from the Materials Project"}, "ground_state": {"method": "r²SCAN", "program": "dft", "energy_above_hull_meV_per_atom": 29, "band_gap_eV": 4.05, "band_gap_with_spin_orbit_eV": 3.99, "magnetic_order": "antiferromagnetic", "kind_of_order_is_decided_in_this_method": false}, "notes_on_the_results": {"notes": ["With 2% less and more volume (steps of 0.02 in ln V), and the shape and atoms relaxed, in the same magnetic order, the pressure changes by +1.08 and −1.29 GPa, which is a bulk modulus of 59.2 GPa. Each 1% of volume changes a by 0.73%, b by 0.17% and c by 0.08%, and the angles too.", "The r²SCAN gap changes by −144 meV when squeezed and by +14 meV when stretched. Those make no single slope. The squeezed side alone gives a dE/d ln V of 7.18 eV and the stretched side 0.70, and neither counts as a result.", "The least direct gap changes by −150 meV when squeezed and by +27 meV when stretched. Those make no single slope. The squeezed side alone gives a dE/d ln V of 7.50 eV and the stretched side 1.34, and neither counts as a result.", "The integral of the spin density's size, which is 0.67 μB per atom, changes by −0.03% when squeezed and by +0.03% when stretched, so d ln m/d ln V is 0.01.", "The remaining notes are on the crystal's structure and ground state.", "The crystal's relaxation moved far from the starting structure.", "The magnetic order is undecided, since the lowest states are too close to rank with confidence."]}, "run_times": {"this_property": ["r²SCAN relaxation in a fixed cell, 11 runs (42 atoms, 72 k-points, spin-polarised): from 4.2 min (4 steps) to 17 min (7 steps) on 16 vCPUs, summing to 2.4 h.", "r²SCAN single point with band energies, 3 runs (42 atoms, 72 k-points, spin-polarised): from 3.8 min (bands at 40 k-points) to 6.5 min (bands at 53 k-points) on 16 vCPUs (Intel Xeon), summing to 15 min.", "Together these used 42 vCPU-hours."]}}